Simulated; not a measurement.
{"formula": "AgTaS2", "space_group": "P6_3/mmc", "property": "Bader charges", "method": {"name": "r²SCAN, with Bader's analysis of the density", "program": "our DFT code", "known_error": "In our tests on over 100 crystals, our DFT code's and VASP's mean charges of an element differed by 0.01 e in the median, and by about 0.3 e at most, in perchlorates, where our DFT code's match a calculation with all the electrons."}, "notes": ["A Bader charge is not an oxidation state: in a salt it's usually smaller, and in an alloy it also counts how the atoms share the space.", "Our own script averages the atoms' charges, and gives any maximum of the density on a bond between two like atoms of a non-metal or metalloid to those atoms.", "Electrons between the atoms, as in an electride, count as an atom's unless the density has a maximum there.", "The values leave out spin–orbit coupling.", "The remaining notes are on the crystal's structure and ground state.", "r²SCAN puts Cu's and Ag's filled d levels too high, so such a compound's gap is typically 0.6 to 1.1 eV too narrow, and can close."], "structure": {"cell": {"a": 3.325, "c": 15.797}, "sites": [["Ag", "2a", 0, 0, 0], ["Ta", "2c", "1/3", "2/3", 0.25], ["S", "4e", 0, 0, 0.152]], "relaxed_in": "r²SCAN", "starting_structure": "a calculated one, made by putting other elements into a structure from the Materials Project or the Crystallography Open Database and relaxing it with the learned potential PET-OMat"}, "values": {"mean_charges_e": {"Ag": 0.31, "Ta": 1.65, "S": -0.98}, "mean_basin_volumes_Å3": {"Ag": 22.3, "Ta": 13.2, "S": 20.1}}, "ground_state": {"method": "r²SCAN", "program": "our DFT code", "energy_above_hull_meV_per_atom": 18, "magnetic_order": "none"}, "run_times": {"this_property": ["Our DFT code, r²SCAN single point with Bader charges (8 atoms, 900 k-points): 18 s on 4 vCPUs (AMD EPYC)."]}}